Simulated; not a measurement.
{"formula": "LiTl2V3F12", "space_group": "R-3m", "property": "electric field gradients and quadrupole couplings", "method": {"name": "r²SCAN+U (U = 1 eV on V)", "program": "dft", "known_error": "In our tests on 74 crystals, none a known magnet or with a U, 83 quadrupole couplings lay typically 10% from the measured ones, but small ones can be far off, and in four salts with nearly degenerate d orbitals Fe's Mössbauer splittings were mostly 1.6 to 3 times too large."}, "notes": ["The gradients are for atoms at rest. Vzz is the tensor's principal value of largest size. A coupling is the size of eQVzz/h, for the isotope's tabulated quadrupole moment Q (Stone, IAEA, INDC(NDS)-0833, 2021). A site's number counts its element's sites in the structure's order.", "Spin–orbit coupling is left out, which can move the gradients at and beside Tl. In our tests it moved some heavy elements' by next to nothing, and Bi's in Bi₂Se₃ by over half.", "We haven't compared a gradient at Tl with measurement, so the known error doesn't cover it.", "The gradients are those of the magnetic state, whose order, uneven filling of the orbitals or slight distortion can give a site a gradient or an asymmetry that the structure's symmetry forbids. Where it makes a site's atoms differ, the largest is given. An NQR line leaves out the hyperfine field of that order, which would split it.", "The remaining notes are on the crystal's structure and ground state.", "In our tests on five chlorides and bromides, the gap in r²SCAN with a U was up to 1.5 eV too narrow. We have tested no fluoride, whose gap may be several eV too narrow.", "r²SCAN+U can choose the wrong magnetic order, or give one to a crystal that really has none."], "caution": "Some of these results are doubtful; see the notes after them.", "structure": {"cell": {"a": 7.364, "c": 17.466}, "sites": [["Li", "3a", 0, 0, 0], ["Tl", "6c", 0, 0, 0.3475], ["V", "9d", 0.5, 0, 0.5], ["F", "18h", 0.1275, 0.8725, 0.1886], ["F", "18h", 0.1353, 0.8647, 0.9386]], "relaxed_in": "r²SCAN+U (U = 1 eV on V)", "starting_structure": "a calculated one from the Alexandria database"}, "values": {"sites": {"Li": {"Vzz_1e21_V_per_m2": 0.057, "asymmetry": 0.0, "isotope": "7Li", "quadrupole_coupling_size_MHz": 0.055, "highest_NQR_line_MHz": 0.027}, "Tl": {"Vzz_1e21_V_per_m2": 1.45, "asymmetry": 0.0}, "V": {"Vzz_1e21_V_per_m2": 6.71, "asymmetry": 0.95, "Vzz_axis": "at right angles to c", "isotope": "51V", "quadrupole_coupling_size_MHz": 8.44, "highest_NQR_line_MHz": 1.64}, "F1": {"Vzz_1e21_V_per_m2": 8.09, "asymmetry": 0.35}, "F2": {"Vzz_1e21_V_per_m2": 4.51, "asymmetry": 0.29}}}, "ground_state": {"method": "r²SCAN+U", "program": "dft", "energy_above_hull_meV_per_atom": 23, "magnetic_order": "ferromagnetic", "kind_of_order_is_decided_in_this_method": false}, "notes_on_the_results": {"notes": ["By Löwdin's projections, V's d orbitals hold 3.09 electrons, and dxy + dx²−y² − (dxz + dyz)/2 − dz² is +0.29, with z along the axis of Vzz. These counts move charge from anions to cations, so they compare only between sites with like neighbours, and to about 0.03 electron. A positive imbalance makes Vzz more positive, but uneven p orbitals, which aren't counted, often outweigh it.", "Where the asymmetry is near 1, Vzz's sign and axis say little.", "The remaining notes are on the crystal's structure and ground state.", "The magnetic order is undecided, since the lowest states are too close to rank with confidence.", "The gap depends on the order: in r²SCAN+U and on the same k-points, another state, with a net moment of 2.0 μB per formula unit, has a gap that is 0.27 eV wider.", "The electrons with a U may settle in several states, and this is the lowest that a search found in this cell."]}, "run_times": {"this_property": ["r²SCAN+U single point with electric field gradients (18 atoms, 196 k-points, spin-polarised): 24 s on 16 vCPUs (Intel Xeon).", "r²SCAN+U single point (18 atoms, 196 k-points, spin-polarised): 23 s on 16 vCPUs (Intel Xeon).", "Together these used 13 vCPU-minutes."]}}